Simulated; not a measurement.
{"formula": "Pb2HgSnBr8", "space_group": "P2/m", "property": "electric field gradients and quadrupole couplings", "method": {"name": "r²SCAN+rVV10", "program": "dft", "known_error": "These runs use's own PAW data, which differ from the ground state's."}, "notes": ["The gradients are for atoms at rest. Vzz is the tensor's principal value of largest size. A coupling is the size of eQVzz/h, for the isotope's tabulated quadrupole moment Q (Stone, IAEA, INDC(NDS)-0833, 2021). A site's number counts its element's sites in the structure's order.", "Spin–orbit coupling is left out, which can move the gradients at and beside Pb, Hg and Sn. In our tests it moved some heavy elements' by next to nothing, and Bi's in Bi₂Se₃ by over half.", "We haven't compared a gradient at Pb and Hg with measurement, so the known error doesn't cover it."], "caution": "Some of these results are doubtful; see the notes after them.", "structure": {"cell": {"a": 6.669, "b": 8.703, "c": 7.036, "beta": 90.3}, "sites": [["Pb", "2i", 0, 0.243, 0], ["Hg", "1g", 0.5, 0, 0.5], ["Sn", "1h", 0.5, 0.5, 0.5], ["Br", "2m", 0.2698, 0, 0.8403], ["Br", "2n", 0.2566, 0.5, 0.8487], ["Br", "4o", 0.2554, 0.2366, 0.358]], "relaxed_in": "r²SCAN+rVV10", "starting_structure": "a calculated one from the Alexandria database"}, "values": {"sites": {"Pb": {"Vzz_1e21_V_per_m2": -4.86, "asymmetry": 0.95}, "Hg": {"Vzz_1e21_V_per_m2": 4.12, "asymmetry": 0.89, "Vzz_axis": "towards a neighbouring Br", "isotope": "201Hg", "quadrupole_coupling_size_MHz": 38.5, "highest_NQR_line_MHz": 21.7}, "Sn": {"Vzz_1e21_V_per_m2": 2.65, "asymmetry": 0.68}, "Br1": {"Vzz_1e21_V_per_m2": 21.5, "asymmetry": 0.9, "isotope": "79Br", "quadrupole_coupling_size_MHz": 160, "highest_NQR_line_MHz": 90.2}, "Br2": {"Vzz_1e21_V_per_m2": -17.0, "asymmetry": 0.77, "isotope": "79Br", "quadrupole_coupling_size_MHz": 127, "highest_NQR_line_MHz": 69.6}, "Br3": {"Vzz_1e21_V_per_m2": -23.0, "asymmetry": 0.53, "isotope": "79Br", "quadrupole_coupling_size_MHz": 172, "highest_NQR_line_MHz": 89.7}}}, "ground_state": {"method": "r²SCAN+rVV10", "program": "dft", "energy_above_hull_meV_per_atom": 60, "magnetic_order": "none"}, "notes_on_the_results": {"notes": ["Where the asymmetry is near 1, Vzz's sign and axis say little.", "The remaining notes are on the crystal's structure and ground state.", "The crystal's relaxation began in space group P-1 with 12 atoms in the primitive cell, and ended within 0.03 Å of the higher symmetry of space group P2/m.", "Spin–orbit coupling narrows the gap in r²SCAN+rVV10 little, if at all. In our tests on such compounds of Pb, Bi or Po, that gap was typically 20 to 30% narrower than HSE06's, which may itself be too wide."]}, "run_times": {"this_property": ["r²SCAN+rVV10 single point with electric field gradients (12 atoms, 96 k-points): 36 s on 4 vCPUs (Intel Xeon)."]}}